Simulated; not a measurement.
{"formula": "BaAlNbO5", "space_group": "C2/c", "property": "point defect", "of": {"defect": "La on Ba's site"}, "method": {"name": "r²SCAN supercell at one k-point, searched from several starting structures in PBEsol, relaxed in VASP, given its energies by single points in our DFT code, corrected for its size, and set against HSE06's band edges", "program": "VASP 6.6.1 for the supercells' structures, with our DFT code for their energies, our DFT code for the band edges and the permittivity, and pydefect 0.10.1 for the correction", "known_error": "Twenty donors' levels were 0.15 eV from measured ones on average, but the seven deeper than 0.1 eV were 0.4 off and the worst 1.4; formation energies were 0.5 eV off for Schottky and Frenkel pairs, nearly all in halides, and a like calculation of neutral oxygen vacancies was 0.8 eV off. All those tests but the oxygen vacancies' had VASP's energies for the supercells, and not our DFT code's. The cells weren't relaxed again in our DFT code, which would usually change the energies only slightly. A capture's relaxation and emission peak are more sensitive to that."}, "notes": ["Charges from +1 to −1 were calculated, in a supercell of 80 atoms whose images lie 10.6 Å apart. There, at one mean-value k-point, away from Γ, VASP relaxed ten defect structures with PBEsol, and then, with r²SCAN, the best at each charge that the defect held. A relaxation stops, often at its first step in the second functional, once it is predicted to gain under 4 meV more in the first or 8 meV in the second, and that gain is counted. One that runs out of steps may have up to 50 meV left. The size correction (after Kumagai and Oba) uses a static permittivity of 13 to 146 by axis.", "Only the nearest neighbours are listed, so longer bonds may be left out. In such a compound of Nb, HSE06's gap may be too wide as well as too narrow, and the levels' depths err with it. The edges' error also passes into the formation energies of charged states, and of those with a shallow or localised carrier.", "The remaining notes are on the crystal's structure and ground state.", "In a wide-gap oxide of Ti, V, Nb, Ta, Mo or W, the gap in r²SCAN is typically 0 to 15% below the measured edge of absorption, by our tests."], "caution": "Some of these results are doubtful; see the notes after them.", "structure": {"cell": {"a": 7.042, "b": 9.358, "c": 7.524, "beta": 114.39}, "sites": [["Ba", "4e", 0, 0.3321, 0.25], ["Al", "4e", 0, 0.6898, 0.25], ["Nb", "4a", 0, 0, 0], ["O", "4e", 0, 0.0556, 0.25], ["O", "8f", 0.0856, 0.1989, 0.605], ["O", "8f", 0.204, 0.4281, 0.8987]], "relaxed_in": "r²SCAN", "starting_structure": "a guess, made by putting other elements into a known structure and scaling its cell"}, "values": {"host_band_gap_eV": 4.48, "stable_charges": [1, 0], "further_charges_may_be_stable": true, "transition_levels": [{"charges": "+1/0", "above_valence_band_eV": 3.96, "below_conduction_band_eV": 0.52, "kind": "electron localised at the defect"}], "formation_energy_with_fermi_level_at_valence_band_top_eV": {"+1": -3.77, "0": 0.2}, "formation_energy_with_fermi_level_in_mid_gap_eV": -1.53, "growth_for_these_energies": {"favours_the_defect": "most", "chemical_potentials_from_elements_at_0_K_eV": {"La": -4.28, "Ba": -3.16}, "in_equilibrium_with": ["the phases into which the crystal would decompose, in its place", "solid BaNb₂O₆ from the Materials Project", "solid Ba₅Nb₄O₁₅ from the Materials Project", "solid LaNbO₄ from the Materials Project", "solid Ba₉Nb₁₀O₃₀ from the Materials Project"]}, "unpaired_electrons": {"+1": 0, "0": 1}, "capture_of_a_carrier": {"charge_before": 0, "captures": "hole", "zero_phonon_line_eV": 3.97, "relaxation_energy_eV": 0.73, "mean_phonon_energy_meV": 90, "huang_rhys_factor": 8.1, "classical_barrier_to_nonradiative_capture_eV": 3.6, "emission_peak_if_radiative_eV": 3.24, "emission_width_at_300_K_eV": 0.62}}, "ground_state": {"method": "r²SCAN", "program": "our DFT code", "energy_above_hull_meV_per_atom": 56, "magnetic_order": "none"}, "notes_on_the_results": {"notes": ["Aligned by the mean electrostatic potential, HSE06's valence-band top lies 0.74 eV below r²SCAN's, and its conduction-band bottom 0.32 eV above r²SCAN's, whose gap is 3.41 eV with the supercell's settings. Unless it is said below, a deep level stays put while those edges move, so its depth changes by that edge's shift.", "The formation energies and levels are from single points in our DFT code with r²SCAN, at the same k-point, on the structures that VASP relaxed: the perfect cell's and the defect's at a charge of +1, and also as the trapped electron distorts it. The elements' energies are our DFT code's too, as the chemical potentials are. The structures, the spins, the orbitals that decide which states count and the relaxation that follows a capture are VASP's. So are r²SCAN's own gap and band edges above, and the energy by which the perfect crystal traps a carrier, which therefore compares only roughly with the energies here.", "At the level (+1/0) the electron is localised on a single Nb (one with 6 O neighbours). Its energy is taken from the orbital that it fills, in the distorted cell with that orbital empty, since r²SCAN would spread it out, and moves with the conduction-band bottom from r²SCAN to HSE06. It isn't known whether the defect can turn negative, since no starting structure put a second electron into the first one's distortion.", "At a charge of +1, it has 7 O at 2.40 to 2.62 Å, where Ba had 7 O at 2.59 to 2.78 Å. At a charge of 0 the defect has the localised electron. 62% of its orbital is on one Nb, with 19% in all on two more Nb nearby. The first Nb's 6 bonds to O, of 1.94 to 2.09 Å, lengthen by 0.04 Å.", "These energies put the crystal 56 meV per atom above its competing phases of other formulas, so it is taken as level with them, which narrows the chemical potentials' range or fixes them.", "At a charge of 0 the defect can capture a hole from the valence-band top, which frees 3.97 eV. The atoms then move, by 1.7 amu^½ Å in mass-weighted distance, and give 0.73 eV to phonons, so the emission peaks at 3.24 eV. Of that relaxation, 0.37 eV is the correction for the cell's size, mostly for the ions' polarisation beyond it. The motion and its forces are only those within the cell. By the forces that set off that motion, the phonons' mean energy is 90 meV, and so the Huang–Rhys factor is 8.1. That makes the band 0.60 eV wide at half its height in the cold, and 0.62 eV at 300 K. The two states' parabolas cross 3.6 eV up, which is the classical barrier to capture without light. Any error in HSE06's gap passes into these energies. Stiff modes rule the phonons' mean energy, so the Huang–Rhys factor is a lower bound. The hole is taken from its band's edge, though by this method it first traps itself in this crystal, by 0.91 eV, which would lower the zero-phonon line by as much. In our tests in GaN, this method's emission peaks were 0.15 to 0.9 eV too low.", "Where La has a partly filled d or f shell, its levels are less sure, since r²SCAN misplaces such a shell. At a charge of −1 the extra electrons spread widely from each of the search's usual starting structures that settled in PBEsol, whose conduction band lies too low. So four distorted starting structures were relaxed again at a k-point where that band lies 0.07 eV higher. None gave a settled structure with those electrons localised in the gap. A DX centre isn't ruled out.", "By this method an electron also traps itself in the perfect crystal, by 0.44 eV, so no more than the rest of its depth binds it to the defect.", "O₂ is taken as no richer than at 1000 K and 1 bar, and all else is at 0 K. With the Fermi level less than 3.77 eV above the valence-band top its energy is below zero, so it would form until it had pushed the Fermi level back. No growth is in equilibrium with so unstable a crystal. Its own atoms' chemical potentials are on average 0.06 eV higher than those that are used, and one element's may be many times that, which would shift the formation energies, but not the levels."]}, "run_times": {"this_property": ["Our DFT code, r²SCAN single point (16 atoms, 45 k-points): 12 s on 4 vCPUs (Intel Xeon).", "Our DFT code, HSE06 single point with band energies (16 atoms, 24 k-points, bands at 5 k-points): 64 s on 16 vCPUs (Intel Xeon).", "Our DFT code, r²SCAN single point with band energies (16 atoms, 84 k-points, bands at 4 k-points): 24 s on 4 vCPUs (Intel Xeon).", "Our DFT code, r²SCAN DFPT Γ-point phonons, permittivity and Born charges with their ground state (16 atoms, 45 k-points, further k-points of its own for the field's response): 67 s on 16 vCPUs (Intel Xeon).", "Our DFT code, r²SCAN DFPT Γ-point phonons with their ground state (16 atoms, 160 k-points): 63 s on 16 vCPUs (Intel Xeon).", "pydefect, finite-size charge corrections, 17 runs: 2 to 4 s each on 4 vCPUs (AMD EPYC), summing to 48 s.", "Our DFT code, r²SCAN single point, 3 runs (80 atoms, 1 k-point): from 40 s to 61 s (charged cell) on 4 vCPUs (Intel Xeon), summing to 2.6 min.", "Our DFT code, r²SCAN single point with band energies (16 atoms, 84 k-points, bands at 15 k-points): 12 s on 4 vCPUs (Intel Xeon).", "Its runs, timed or not, include those on the perfect crystal, and any on an element, but not those behind its hull of competing phases."]}}